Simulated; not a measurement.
{"formula": "KCoRhCl6", "space_group": "C2", "property": "band gap", "method": {"name": "HSE06, without phonons or spin–orbit coupling", "program": "dft", "known_error": "In our tests on 44 magnetic insulators of 3d metals, HSE06 missed the measured gap, mostly an edge of absorption, by 0.7 eV on average, and was usually too wide."}, "notes": ["The least direct gap is taken within one spin.", "HSE06's band edges were sought on its k-mesh, at points where the ground state's bands lie at or near their edges, and where its own levels pointed to a narrower gap. So a place that symmetry doesn't fix is usually taken from those bands, and is only rough.", "Excitations within a partly filled d shell can absorb light far below this gap.", "Coordinates of k are in the reciprocal axes of the conventional cell.", "The remaining notes are on the crystal's structure and ground state.", "The crystal's structure is within 0.1 Å of space group P312.", "r²SCAN+U+rVV10 can choose the wrong magnetic order, or give one to a crystal that really has none.", "With a U, an order of the d orbitals can distort a crystal far more than it really does."], "caution": "The crystal's structure or ground state is in some doubt; see the notes after the results.", "structure": {"cell": {"a": 6.164, "b": 10.738, "c": 6.897, "beta": 90.07}, "sites": [["K", "2a", 0, 0, 0], ["Co", "2b", 0, 0.667, 0.5], ["Rh", "2b", 0, 0.334, 0.5], ["Cl", "4c", 0.1338, 0.4946, 0.6971], ["Cl", "4c", 0.1714, 0.1844, 0.6962], ["Cl", "4c", 0.1885, 0.8225, 0.6946]], "relaxed_in": "r²SCAN+U+rVV10 (U = 2.3 eV on Co)", "starting_structure": "a calculated one from the Alexandria database"}, "values": {"band_gap_eV": 3.43, "gap_type": "between opposite spins", "valence_top_at": "zone-boundary point k = (0, 1, 0)", "conduction_bottom_at": "near k = (0.66, 0, −0.3)", "least_direct_gap_eV": 3.56, "least_direct_gap_at": "near k = (0.21, 1, 0.27)", "sizes_of_the_largest_moments_within_atomic_spheres_μB": {"Co": 2.69}}, "ground_state": {"method": "r²SCAN+U+rVV10", "program": "dft", "energy_above_hull_meV_per_atom": 25, "band_gap_eV": 2.14, "magnetic_order": "ferromagnetic", "kind_of_order_is_decided_in_this_method": false}, "notes_on_the_results": {"notes": ["The valence top is in the minority spin, and the conduction bottom in the other.", "The remaining notes are on the crystal's structure and ground state.", "The crystal's relaxation began in space group P312 with 9 atoms in the primitive cell, and didn't keep that symmetry.", "The magnetic order is undecided, since the lowest states are too close to rank with confidence."]}, "run_times": {"this_property": ["HSE06 single point with band energies (9 atoms, 36 k-points, bands at 7 k-points, spin-polarised): 78 s on 16 vCPUs (Intel Xeon)."]}}